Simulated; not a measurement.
{"formula": "SrRhPdSn2", "space_group": "I-4m2", "property": "Bader charges", "method": {"name": "r²SCAN, with Bader's analysis of the density", "program": "our DFT code", "known_error": "In our tests on over 100 crystals, our DFT code's and VASP's mean charges of an element differed by 0.01 e in the median, and by about 0.3 e at most, in perchlorates, where our DFT code's match a calculation with all the electrons."}, "notes": ["A Bader charge is not an oxidation state: in a salt it's usually smaller, and in an alloy it also counts how the atoms share the space.", "Our own script averages the atoms' charges, and gives any maximum of the density on a bond between two like atoms of a non-metal or metalloid to those atoms.", "Electrons between the atoms, as in an electride, count as an atom's unless the density has a maximum there.", "The values leave out spin–orbit coupling."], "caution": "The crystal's structure or ground state is in some doubt; see the notes after the results.", "values": {"mean_charges_e": {"Sr": 1.44, "Rh": -0.81, "Pd": -0.73, "Sn": 0.05}, "mean_basin_volumes_Å3": {"Sr": 19.9, "Rh": 23.7, "Pd": 22.9, "Sn": 25.2}}, "structure": {"cell": {"a": 4.591, "c": 11.095}, "sites": [["Sr", "2a", 0, 0, 0], ["Rh", "2c", 0, 0.5, 0.25], ["Pd", "2d", 0, 0.5, 0.75], ["Sn", "4e", 0, 0, 0.365]], "relaxed_in": "r²SCAN", "starting_structure": "a calculated one from the Alexandria database"}, "ground_state": {"method": "r²SCAN", "program": "our DFT code", "energy_above_hull_meV_per_atom": 48, "magnetic_order": "none"}, "notes_on_the_results": {"notes": ["The remaining notes are on the crystal's structure and ground state.", "Another structure of this formula, one from OQMD in space group P4/nmm, lies 45 meV per atom below the crystal."]}, "run_times": {"this_property": ["Our DFT code, r²SCAN single point with Bader charges (5 atoms, 864 k-points): 31 s on 4 vCPUs (Intel Xeon)."]}}